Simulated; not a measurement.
{"material": "amorphous Sn₇₂Al₁₉Ga₉ oxide", "family": "amorphous oxide semiconductors", "design": {"base": "Sn", "second": "Al", "second_percent": 19, "third": "Ga", "third_percent": 9, "fourth": null, "fourth_percent": 0}, "nominal_atomic_percent": {"Al": 6.64, "Ga": 3.15, "O": 65.03, "Sn": 25.17}, "method": "One cell of this glass, which learned potentials quenched from the melt and DFT then relaxed. One cell's values scatter about the glass's. Springs kept the hot anions from pairing. So fast a quench leaves more disorder than a real glass has, and the composition may really crystallise or unmix. VASP then calculated the cells in r²SCAN+rVV10 at one k-point, without spin. A cell counts as relaxed if no force is over 0.15 eV/Å. A learned potential proposes how the ions follow a strain or a field, and directions in which it slides are pinned. That can leave one cell's modulus a fifth too high. The moduli are Voigt's averages, an upper bound. Neighbours are counted within 1.32 times the cation's usual distance to its three nearest anions, and their means are over the cations. The mean bond length averages each kind of bond's median. The formation energy is from the elements' crystals and molecules, whose runs had their own cutoff and k-meshes, with no correction. The electrons' responses are plain r²SCAN's. ε∞ is from our DFT code, by perturbation theory on a 3×3×3 mesh, with the cells as VASP had relaxed them. The ions' part of κ is VASP's, with Born charges from a finite field at one k-point. The spectrum is VASP's, of independent electrons on a 3×3×3 mesh, with the empty bands raised by HSE06's shift. Tauc's line is fitted where α is 30,000 to 200,000 per cm, and no gap is given where it ends well below the cells' lowest transitions. The index is at 633 nm, from our DFT code's ε∞, with that spectrum's dispersion.", "check_against_measurements": {"summary": "Against measurements on dense films and bulk glasses of oxides and oxynitrides, this method's mean error, and its root-mean-square error in a change, were: density 1% low and 5% (45 cases); Young's modulus 18% low and 21% (29 cases); index 1% high and 3% (34 cases); dielectric constant κ 3% low and 37% (76 cases); Tauc gap 13% low and 23% (31 cases, and 1 with no value). Over amorphous materials of all sorts, they were 1% high and 2% for 50 bond lengths, and 1% high and 13% for 53 coordination numbers. No formation energy or thermal conductivity was compared. Those cases had ε∞ from VASP's finite field at one k-point, so the index and κ with our DFT code's ε∞ haven't been compared with measurements.", "properties": {"density": {"bar": "met", "least_change_taken_as_resolved": "12%"}, "Young's modulus": {"bar": "missed, with an error in a change of 21% (23% among films), against a bar of 11% and 64% for predicting no change", "least_change_taken_as_resolved": "26%"}, "refractive index": {"bar": "missed, with an error in a change of 4.1% among films, against a bar of 3.5% and 19% for predicting no change", "least_change_taken_as_resolved": "7%"}, "dielectric constant κ": {"bar": "missed, with an error in a change of 37% (45% among films), against a bar of 15% and 90% for predicting no change", "least_change_taken_as_resolved": "57%"}, "mean bond length": {"bar": "missed, with an error in a change of 2.7% among films, against a bar of 2% and 22% for predicting no change", "least_change_taken_as_resolved": "4%"}, "mean coordination number": {"bar": "missed, with an error in a change of 13% (15% among films), against a bar of 10% and 69% for predicting no change", "least_change_taken_as_resolved": "17%"}}}, "atoms_in_the_cell": {"Al": 7, "Ga": 3, "O": 65, "Sn": 25}, "density_g_per_cm3": 6.039, "youngs_modulus_gpa": 133.929, "mean_coordination": 5.571, "mean_bond_length_angstrom": 2.014, "formation_energy_ev_per_atom": -2.019, "static_dielectric_constant": 14.912, "refractive_index": 2.059, "tauc_gap_ev": 2.525, "bulk_modulus_gpa": 113.811, "shear_modulus_gpa": 51.358, "electronic_dielectric_constant": 4.058, "hse06_gap_between_levels_at_gamma_ev": 2.318, "failures": [], "structure_from_the_learned_potential": {"cubic_cell_side_angstrom": 10.677, "positions_angstrom": {"Al": [[4.801, 6.803, 9.423], [8.285, 7.155, 0.955], [4.187, 8.432, 4.845], [0.686, 4.729, 6.026], [6.354, 8.614, 2.75], [9.383, 10.12, 3.167], [5.604, 9.826, 8.541]], "Ga": [[10.193, 7.403, 7.142], [3.244, 0.401, 6.723], [7.378, 10.558, 0.706]], "O": [[4.445, 4.313, 7.026], [2.873, 2.856, 3.68], [2.522, 4.377, 10.662], [5.007, 7.43, 6.033], [4.997, 7.654, 3.344], [10.418, 3.173, 9.471], [5.31, 4.718, 4.169], [0.334, 5.759, 10.607], [1.966, 8.33, 9.896], [1.277, 7.364, 6.904], [3.103, 2.205, 8.809], [2.363, 5.11, 5.261], [5.912, 10.019, 1.745], [1.565, 3.843, 7.473], [4.495, 8.433, 8.791], [4.297, 6.665, 0.445], [9.103, 2.968, 0.965], [3.218, 9.313, 6.12], [6.699, 1.736, 0.441], [1.433, 1.119, 6.415], [8.484, 0.695, 2.115], [5.876, 1.718, 3.405], [8.033, 8.92, 3.306], [10.504, 8.838, 3.979], [10.119, 0.652, 4.388], [4.995, 3.989, 9.565], [9.675, 1.685, 7.6], [6.117, 4.268, 1.603], [9.955, 9.569, 7.626], [0.967, 2.094, 2.185], [6.673, 7.253, 1.571], [8.742, 7.758, 6.05], [5.064, 10.028, 4.276], [3.304, 5.274, 2.47], [9.115, 0.575, 10.159], [3.04, 9.877, 1.527], [0.034, 10.138, 1.87], [7.393, 5.237, 6.563], [8.43, 3.778, 3.31], [8.096, 4.091, 8.796], [2.396, 0.227, 3.76], [2.564, 7.933, 4.137], [6.521, 2.129, 8.542], [10.193, 5.437, 7.215], [6.687, 2.878, 5.911], [0.89, 4.64, 2.441], [6.98, 8.777, 7.789], [3.145, 6.243, 8.829], [5.138, 0.157, 7.172], [4.066, 1.807, 5.662], [1.14, 0.959, 10.197], [8.52, 5.584, 0.166], [3.87, 1.96, 1.2], [9.418, 6.657, 2.245], [9.313, 7.275, 8.793], [7.702, 0.045, 5.602], [4.538, 0.097, 9.876], [6.133, 6.179, 8.499], [6.964, 10.287, 9.587], [2.361, 10.301, 8.274], [8.484, 8.802, 0.354], [1.498, 7.362, 1.908], [0.051, 6.057, 4.702], [0.201, 3.287, 5.15], [7.399, 6.388, 4.251]], "Sn": [[7.226, 2.677, 2.115], [2.506, 3.449, 1.768], [4.346, 0.454, 2.649], [5.974, 0.979, 5.475], [6.806, 7.16, 6.657], [9.815, 4.797, 1.565], [3.149, 4.23, 8.642], [10.345, 1.232, 0.957], [1.567, 9.209, 2.889], [1.774, 6.15, 3.601], [3.885, 3.784, 5.171], [7.224, 4.459, 4.744], [9.18, 7.299, 4.135], [8.559, 9.145, 9.041], [2.677, 8.307, 7.803], [6.295, 4.137, 7.893], [1.009, 2.006, 8.288], [4.972, 2.029, 10.034], [1.175, 1.813, 4.336], [5.235, 5.922, 2.247], [8.476, 2.216, 9.224], [2.215, 6.514, 0.202], [9.72, 5.237, 9.144], [2.625, 10.233, 10.263], [9.518, 0.265, 6.244]]}}, "structure_relaxed_by_dft": {"cubic_cell_side_angstrom": 10.66, "positions_angstrom": {"Al": [[4.799, 6.798, 9.435], [8.268, 7.142, 0.941], [4.187, 8.411, 4.84], [0.68, 4.738, 6.018], [6.335, 8.603, 2.736], [9.349, 10.115, 3.173], [5.597, 9.821, 8.54]], "Ga": [[10.162, 7.41, 7.117], [3.236, 0.393, 6.71], [7.357, 10.528, 0.713]], "O": [[4.442, 4.306, 7.017], [2.883, 2.842, 3.666], [2.509, 4.375, 10.638], [5.001, 7.394, 6.022], [4.993, 7.638, 3.344], [10.408, 3.176, 9.462], [5.315, 4.705, 4.167], [0.33, 5.761, 10.582], [1.957, 8.315, 9.889], [1.276, 7.328, 6.911], [3.1, 2.199, 8.782], [2.359, 5.097, 5.252], [5.878, 10.007, 1.741], [1.558, 3.849, 7.46], [4.503, 8.422, 8.789], [4.277, 6.647, 0.461], [9.088, 2.946, 0.941], [3.216, 9.281, 6.118], [6.7, 1.744, 0.425], [1.405, 1.108, 6.407], [8.457, 0.701, 2.118], [5.862, 1.713, 3.405], [8.009, 8.908, 3.288], [10.472, 8.842, 4.003], [10.104, 0.675, 4.36], [4.987, 3.991, 9.56], [9.638, 1.67, 7.61], [6.145, 4.254, 1.617], [9.947, 9.534, 7.586], [0.971, 2.095, 2.179], [6.65, 7.252, 1.54], [8.688, 7.721, 6.024], [5.057, 10.008, 4.275], [3.315, 5.256, 2.481], [9.129, 0.557, 10.133], [3.023, 9.865, 1.532], [0.023, 10.122, 1.875], [7.357, 5.241, 6.542], [8.456, 3.743, 3.3], [8.089, 4.085, 8.764], [2.39, 0.226, 3.771], [2.564, 7.924, 4.133], [6.504, 2.126, 8.518], [10.16, 5.434, 7.197], [6.69, 2.868, 5.894], [0.892, 4.64, 2.423], [6.977, 8.777, 7.803], [3.152, 6.244, 8.809], [5.139, 0.15, 7.159], [4.053, 1.806, 5.662], [1.151, 0.964, 10.187], [8.496, 5.562, 0.164], [3.87, 1.964, 1.196], [9.418, 6.66, 2.221], [9.272, 7.273, 8.779], [7.717, 0.062, 5.567], [4.532, 0.091, 9.866], [6.128, 6.172, 8.508], [6.963, 10.308, 9.563], [2.352, 10.273, 8.259], [8.462, 8.796, 0.357], [1.492, 7.357, 1.911], [0.052, 6.058, 4.694], [0.194, 3.289, 5.145], [7.403, 6.33, 4.137]], "Sn": [[7.226, 2.643, 2.122], [2.507, 3.45, 1.762], [4.321, 0.458, 2.655], [5.97, 0.973, 5.469], [6.782, 7.155, 6.704], [9.779, 4.778, 1.58], [3.144, 4.23, 8.627], [10.342, 1.226, 0.952], [1.555, 9.197, 2.897], [1.778, 6.141, 3.593], [3.885, 3.78, 5.16], [7.236, 4.444, 4.728], [9.157, 7.285, 4.114], [8.566, 9.161, 9.035], [2.684, 8.274, 7.798], [6.288, 4.125, 7.881], [0.999, 2.016, 8.275], [4.962, 2.026, 10.012], [1.177, 1.822, 4.329], [5.249, 5.905, 2.259], [8.446, 2.214, 9.244], [2.199, 6.508, 0.208], [9.704, 5.232, 9.128], [2.62, 10.213, 10.249], [9.537, 0.278, 6.221]]}}, "run_times": ["r²SCAN response to a field in our DFT code, 4 runs (100 to 103 atoms): 24 to 30 s each on one H100."]}